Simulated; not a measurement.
{"formula": "Y4Pt3Ga", "space_group": "Pmm2", "property": "electric field gradients and quadrupole couplings", "method": {"name": "r²SCAN", "program": "dft", "known_error": "These runs use's own PAW data, which differ from the ground state's."}, "notes": ["The gradients are for atoms at rest. Vzz is the tensor's principal value of largest size. A coupling is the size of eQVzz/h, for the isotope's tabulated quadrupole moment Q (Stone, IAEA, INDC(NDS)-0833, 2021). A site's number counts its element's sites in the structure's order.", "Spin–orbit coupling is left out, which can move the gradients at and beside Pt. In our tests it moved some heavy elements' by next to nothing, and Bi's in Bi₂Se₃ by over half."], "caution": "Some of these results are doubtful; see the notes after them.", "structure": {"cell": {"a": 3.794, "b": 4.439, "c": 10.678}, "sites": [["Y", "1a", 0, 0, 0], ["Y", "1b", 0, 0.5, 0.2861], ["Y", "1c", 0.5, 0, 0.501], ["Y", "1d", 0.5, 0.5, 0.7718], ["Pt", "1a", 0, 0, 0.7263], ["Pt", "1b", 0, 0.5, 0.5534], ["Pt", "1c", 0.5, 0, 0.2176], ["Ga", "1d", 0.5, 0.5, 0.0629]], "relaxed_in": "r²SCAN", "starting_structure": "a calculated one from the Alexandria database"}, "values": {"sites": {"Y1": {"Vzz_1e21_V_per_m2": -2.65, "asymmetry": 0.7}, "Y2": {"Vzz_1e21_V_per_m2": -1.56, "asymmetry": 0.39}, "Y3": {"Vzz_1e21_V_per_m2": -0.91, "asymmetry": 0.23}, "Y4": {"Vzz_1e21_V_per_m2": 1.38, "asymmetry": 0.58}, "Pt1": {"Vzz_1e21_V_per_m2": 13.6, "asymmetry": 0.4, "Vzz_axis": "along a"}, "Pt2": {"Vzz_1e21_V_per_m2": -17.7, "asymmetry": 0.57, "Vzz_axis": "along b"}, "Pt3": {"Vzz_1e21_V_per_m2": 25.1, "asymmetry": 0.36, "Vzz_axis": "along a"}, "Ga": {"Vzz_1e21_V_per_m2": 5.53, "asymmetry": 0.21, "isotope": "69Ga", "quadrupole_coupling_size_MHz": 22.8, "highest_NQR_line_MHz": 11.5}}}, "ground_state": {"method": "r²SCAN", "program": "dft", "energy_above_hull_meV_per_atom": 17, "magnetic_order": "none"}, "notes_on_the_results": {"notes": ["By Löwdin's projections in the DFT code, Pt1's d orbitals hold 9.07 electrons, and dxy + dx²−y² − (dxz + dyz)/2 − dz² is −0.04, with z along the axis of Vzz; Pt2's d orbitals hold 9.08 electrons, and dxy + dx²−y² − (dxz + dyz)/2 − dz² is +0.02, with z along the axis of Vzz; Pt3's d orbitals hold 9.00 electrons, and dxy + dx²−y² − (dxz + dyz)/2 − dz² is −0.07, with z along the axis of Vzz. These counts move charge from anions to cations, so they compare only between sites with like neighbours, and to about 0.03 electron. A positive imbalance makes Vzz more positive, but uneven p orbitals, which aren't counted, often outweigh it.", "The gradient at Pt1, Pt2 and Pt3 is what is left of large parts that cancel.", "At Y1, Y2, Y3, Y4 and Ga, a coarser mesh of k-points may change the gradient by up to a quarter, or by 0.04 × 10²¹ V/m² where it is small.", "We haven't compared a gradient at Pt1, Pt2 and Pt3 with measurement, so the known error doesn't cover it."]}, "run_times": {"this_property": ["r²SCAN single point with electric field gradients (8 atoms, 2,244 k-points): 5.2 min on 4 vCPUs (Intel Xeon).", "r²SCAN single point with electric field gradients on a coarser k-mesh as a check (8 atoms, 1,080 k-points): 3.0 min on 4 vCPUs (Intel Xeon).", "r²SCAN single point (8 atoms, 528 k-points): 54 s on 4 vCPUs (AMD EPYC).", "Together these used 36 vCPU-minutes."]}}